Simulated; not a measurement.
{"formula": "Er2MgSe4", "space_group": "Fd-3m", "property": "point defect", "of": {"defect": "Cr on Mg's site"}, "method": {"name": "HSE06 supercell at one k-point, with the atoms held where r²SCAN+rVV10 left them after a search in PBEsol, and corrected for its size", "program": "VASP 6.6.1, with our DFT code for the band gap and the permittivities, and pydefect 0.10.1 for the correction", "known_error": "Twelve levels of V to Ni in five semiconductors, none an oxide or halide, lay 0.2 eV too near the valence band on average and up to 0.75."}, "notes": ["Charges from +4 to −2 were calculated, in a supercell of 56 atoms whose images lie 11.5 Å apart. There, at one mean-value k-point, away from Γ, VASP relaxed 35 defect structures with PBEsol, and then, with r²SCAN+rVV10, the best at each charge that the defect held. A relaxation stops, often at its first step in the second functional, once it is predicted to gain under 4 meV more in the first or 8 meV in the second, and that gain is counted. One that runs out of steps may have up to 50 meV left. The size correction (after Kumagai and Oba) uses a static permittivity of 12.3.", "Where Cr has a partly filled d or f shell, its levels are less sure, since its structures and spins come from semilocal functionals, and a hybrid too can misplace such a shell.", "Only the nearest neighbours are listed, so longer bonds may be left out.", "The remaining notes are on the crystal's structure and ground state.", "Er is calculated as trivalent, with its 4f electrons held in the core, so their moment and levels are left out. Its PAW file is pslibrary's, regenerated with an added f projector that was set by agreement with VASP.", "The gap in r²SCAN+rVV10 is typically 20 to 30% too narrow, by our tests."], "caution": "The crystal's structure or ground state is in some doubt; see the notes after the results.", "structure": {"origin_choice": 2, "cell": {"a": 11.488}, "sites": [["Er", "16c", 0, 0, 0], ["Mg", "8b", 0.375, 0.375, 0.375], ["Se", "32e", 0.2452, 0.2452, 0.2452]], "relaxed_in": "r²SCAN+rVV10", "starting_structure": "a calculated one from the Materials Project"}, "values": {"host_band_gap_eV": 2.18, "stable_charges": [1, 0, -1], "transition_levels": [{"charges": "+1/0", "above_valence_band_eV": 0.34, "below_conduction_band_eV": 1.85}, {"charges": "0/-1", "above_valence_band_eV": 1.87, "below_conduction_band_eV": 0.31}]}, "ground_state": {"method": "r²SCAN+rVV10", "program": "our DFT code", "energy_above_hull_meV_per_atom": 4, "magnetic_order_without_4f_moments": "none"}, "notes_on_the_results": {"notes": ["VASP then ran HSE06 on six of the defect's structures and on the perfect cell, with the atoms held. Those are the states that were stable in r²SCAN or might become so, with any other spin that lay lowest in PBEsol but that neither of the two could hold, and the hybrid hasn't tested any other charge. The valence-band top is the perfect cell's highest level, moved by r²SCAN's step from its k-point to the true top, and the gap of 2.2 eV is HSE06's by our DFT code. The 4f electrons of Er are held in the core, so any band edge, level or trapping that they would bring is left out.", "As the Fermi level rises through the gap, the defect's charge goes from +1 to 0, then −1. (+1/0) lies 0.34 eV above the valence-band top and 1.85 eV below the conduction-band bottom. (0/−1) lies 1.87 eV above the valence-band top and 0.31 eV below the conduction-band bottom.", "Counting from the valence-band top, the study from r²SCAN+rVV10's energies, in the same gap, has (+2/+1) at 0.13 eV; (+1/0) at 0.72 eV; (0/−1) at 1.74 eV.", "At a charge of +1, with three unpaired electrons and 87% of the atoms' spin on one Cr, it has 4 Se at 2.47 to 2.51 Å, where Mg had 4 Se at 2.58 Å. At a charge of 0, with four unpaired electrons and 95% of the atoms' spin on one Cr, it has 4 Se at 2.52 to 2.59 Å, where Mg had 4 Se at 2.58 Å. At a charge of −1, with five unpaired electrons and 93% of the atoms' spin on one Cr, it has 4 Se at 2.59 to 2.61 Å, where Mg had 4 Se at 2.58 Å.", "In HSE06 some of the charge is in a band at a charge of +4 and −2, so those are left out.", "The remaining notes are on the crystal's structure and ground state.", "Learned potentials relaxed some other structures of this formula and put them higher, and DFT didn't calculate them, so one may still be lower."]}, "run_times": {"this_property": ["Our DFT code, r²SCAN single point, 2 runs (14 atoms): 7 s (3×3×3 k-mesh) and 19 s (5×5×5 k-mesh) on 4 vCPUs.", "Our DFT code, r²SCAN single point with band energies, 3 runs (14 atoms): from 10 s (3×3×3 k-mesh, bands at 2 k-points) to 14 s (3×3×3 k-mesh, bands at 22 k-points) on 4 vCPUs, summing to 36 s.", "Our DFT code, HSE06 single point (14 atoms, 3×3×3 k-mesh): 22 s on 16 vCPUs (AMD EPYC).", "Our DFT code, r²SCAN DFPT Γ-point phonons, permittivity and Born charges with their ground state (14 atoms, 4×4×4 k-mesh, 6×6×6 k-mesh for the field's response in a reduced basis): 4.2 min on 16 vCPUs (AMD EPYC).", "pydefect, finite-size charge corrections, 43 runs: 2 to 3 s each on 4 vCPUs, summing to 96 s.", "Its runs, timed or not, include those on the perfect crystal, and the semilocal search for the defect's structures."]}}